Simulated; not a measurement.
{"formula": "Ba2PtIrN2", "space_group": "Pmmm", "property": "electron–phonon coupling and superconductivity", "method": {"name": "Harmonic phonons and their coupling to the electrons by linear response in PBEsol, with spin–orbit coupling, and then the isotropic Eliashberg equations, with an assumed μ* of 0.13, the conventional value (arXiv:cond-mat/9604124), which we take at the phonons' root mean square energy", "program": "dft", "known_error": "In our tests on 11 heavy superconductors it gave 0.4 to 3.4 times the measured transition temperatures, and typically 0.8 times."}, "notes": ["The mesh of phonons stands for a supercell 11 Å wide. The electrons' smearing of 0.4 eV, with which the phonons were calculated, can hide a weak charge-density wave. For the sums over the Fermi surface, the phonons and their coupling were interpolated onto a much denser mesh.", "A transition temperature of zero means that none was found down to 0.1 K.", "It's in PBEsol since we don't run r²SCAN's linear response with spin–orbit coupling."], "caution": "Some of these results are doubtful; see the notes after them.", "values": {"electron_phonon_coupling_lambda": 0.12, "lambda_by_the_element_that_moves": {"Ba": 0.04, "Pt": 0.02, "Ir": 0.02, "N": 0.03}, "three_lowest_branches_share_of_lambda_percent": 25, "most_strongly_coupled_share_of_the_zone_that_gives_half_of_lambda_percent": 33, "superconducting_temperature_K": 0.0, "superconducting_temperature_at_other_mu_star_K": {"0.10": 0, "0.16": 0}, "superconducting_temperature_anisotropic_K": 0.0, "sommerfeld_coefficient_with_phonon_enhancement_mJ_per_K2_per_mol_of_formula_units": 4.7, "states_of_both_spins_at_fermi_level_per_eV_per_atom": 0.3, "plasma_energy_eV": 4.4, "root_mean_square_fermi_speed_1e6_m_per_s": 0.71, "coupling_weighted_logarithmic_mean_phonon_energy_meV": 20, "coupling_weighted_root_mean_square_phonon_energy_meV": 48, "lambda_times_mean_square_phonon_energy_meV2": 270, "phonon_energy_below_which_half_of_lambda_lies_meV": 14, "highest_phonon_energy_meV": 110}, "structure": {"cell": {"a": 3.786, "b": 3.844, "c": 8.588}, "sites": [["Ba", "2q", 0, 0, 0.2539], ["Pt", "1f", 0.5, 0.5, 0], ["Ir", "1h", 0.5, 0.5, 0.5], ["N", "1b", 0.5, 0, 0], ["N", "1g", 0, 0.5, 0.5]], "relaxed_in": "r²SCAN", "starting_structure": "a calculated one from the Open Quantum Materials Database"}, "ground_state": {"method": "r²SCAN", "program": "dft", "energy_above_hull_meV_per_atom": 57, "magnetic_order": "none"}, "notes_on_the_results": {"notes": ["The values aren't for the structure given, but for the one to which it relaxes again in PBEsol without spin–orbit coupling, where its volume is 2.9% smaller.", "With an eighth of the points on the mesh for the Fermi surface, λ comes out within 1%. The full mesh's density of states is within 3% of the converged one. The phonons' own mesh wasn't refined. At q = (0, 0, 0.5), q = (0, 0.5, 0), q = (0, 0.5, 0.5), q = (0.5, 0, 0.5), q = (0.5, 0.5, 0) and q = (0.5, 0.5, 0.5) in the reciprocal axes of the cell that is given, where a distortion would double the primitive cell, the phonons are merely interpolated, so an instability there could be missed.", "The remaining notes are on the crystal's structure and ground state.", "The crystal lies 57 meV per atom above another structure of this formula, one from our own calculations in space group I4/mmm."]}, "run_times": {"this_property": ["PBEsol single point, 2 runs (6 atoms): 7 s (72 k-points) and 21 s (720 k-points) on 4 vCPUs (Intel Xeon).", "PBEsol relaxation (6 atoms, 294 k-points, 6 steps): 25 s on 4 vCPUs (Intel Xeon).", "PBEsol+SOC DFPT electron–phonon coupling with its ground state, Boltzmann resistivity and Eliashberg equations (6 atoms, 324 k-points, 12-point q-mesh, 6,144-point fine k- and q-mesh): 1.7 h on 60 vCPUs (Intel Xeon).", "Together these used 102 vCPU-hours."]}}